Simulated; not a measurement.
{"title": "Ca dissolved in C49 TiSi₂", "series": ["Ca in silicides, on a metal's site", "Ca in silicides, on a non-metal's site", "Guests in C49 TiSi₂, on the Si site", "Guests in C49 TiSi₂, on the Ti site"], "method": "Plane-wave PAW DFT in our DFT code, in a neutral periodic cell of the ideal crystal, of fixed size, at 0 K, with no zero-point energy or spin–orbit coupling. The learned potential PET-OMat-S 1.0 proposed starting structures, and gives none of the values. r²SCAN relaxed them with quicker settings: a 2×2×2 k-mesh, a smearing of 0.2 eV, coarser grids, larger cores for a host's late metals, and plane waves that fade out around 390 eV. r²SCAN's energies are single points at those structures, on a 5×5×5 mesh (interpolated from a coarser one) with that cutoff at 390 eV and a search for lower electronic and magnetic states, and are extrapolated from a smearing of 0.1 eV to none. PBEsol, RPBE and optB86b-vdW gave single points on the coarse mesh, with spin only where r²SCAN has moments and with those structures stretched to each one's own lattice, and take r²SCAN's correction for the mesh.", "definitions": "A solution energy is that of putting one guest atom in the crystal, and is positive where that costs energy. The guest comes from face-centred cubic Ca. A removed host atom goes to a reservoir at either of two limits. Each is where the host meets that pure element (hexagonal close-packed Ti; diamond-cubic Si) or, if that comes first, where the other element's vacancies cost nothing. Each method has its own limits, which are named as in r²SCAN. These are outer bounds, which ignore antisites, the host's other compounds and any that the guest would form. A relaxation volume is by how much the defect would swell the crystal at a fixed shape (which the bulk modulus also assumes), from the cell's pressure. The strain energy is roughly what that swelling would take off the solution energy, and hasn't been taken off. A route's highest saddle includes the making of any vacancy, and so is its activation energy in equilibrium, along its easiest direction. Routes and sites that aren't listed aren't compared, and may be lower.", "known_errors": "These solution energies haven't been checked against measurements. In compounds, activation energies were on average 51% off the measured ones, and 9 of 10 were too high. That misses our mark for the values. In tests, a final mesh 1.6 times as dense moved 9 solution energies by 0.03 eV on average (0.9% of their size, and 0.06 eV at most). Cells of twice the size moved 15 solution energies by 0.05 eV on average (1.4% of their size, and 0.19 eV at most). VASP in our DFT code's place moved 9 solution energies by 0.01 eV on average (0.3% of their size, and 0.03 eV at most).", "host": {"name": "C49 TiSi₂", "structure": "ZrSi₂ type (C49)", "space_group": "Cmcm (63)", "r²SCAN lattice constants, Å": [3.527, 13.514, 3.565], "r²SCAN bulk modulus, GPa": 139, "supercell": "120 sites, at least 13.2 Å from their images", "formation energy, eV per atom": {"r²SCAN": -0.55, "PBEsol": -0.67, "RPBE": -0.52, "optB86b-vdW": -0.57}, "r²SCAN mean Bader charges, e": {"Ti": 1.25, "Si": -0.62}, "r²SCAN chemical potentials, in eV from the pure elements'": {"Ti-rich (where Si vacancies cost nothing)": {"Ti": -0.25, "Si": -0.71}, "Si-rich": {"Ti": -1.66, "Si": 0.0}}}, "sites": {"on the Ti site": {"solution energy, eV": {"against pure Ti": {"r²SCAN": 2.55, "PBEsol": 2.44, "RPBE": 2.41, "optB86b-vdW": 2.14}, "Ti-rich (where Si vacancies cost nothing)": {"r²SCAN": 2.31, "PBEsol": 2.44, "RPBE": 2.22, "optB86b-vdW": 2.14}, "Si-rich": {"r²SCAN": 0.9, "PBEsol": 0.42, "RPBE": 0.85, "optB86b-vdW": 0.45}}, "agreement": "r²SCAN, PBEsol, RPBE and optB86b-vdW put its value against pure Ti from 2.14 to 2.55 eV, a spread of 16% of r²SCAN's value.", "in r²SCAN": {"guest's nearest atoms' distances, Å": {"Si": [2.66, 2.66, 2.66, 2.66, 2.77, 2.77, 2.77, 2.77, 2.82, 2.82], "Ti": [3.29, 3.29]}, "guest's Bader charge, e": 1.08, "guest's Bader volume, Å³": 10.6, "guest's moment, μB": 0.0, "relaxation volume, Å³": 13.4, "those distances in the perfect crystal, Å": {"Si": [2.58, 2.58, 2.58, 2.58, 2.66, 2.66, 2.66, 2.66, 2.81, 2.81], "Ti": [3.31, 3.31]}, "guest's distance from the site, Å": 0.06, "largest move of a host atom, Å": 0.1, "strain energy of the fixed cell, eV": 0.05, "atoms around the guest (x y z from it, Å)": "Si 1.83 0.61 -1.83; Si -1.83 0.60 1.83; Si -1.83 0.61 -1.83; Si 1.83 0.61 1.83; Si 0.00 -2.09 -1.81; Si 0.00 -2.09 1.81; Si 1.79 -2.11 0.00; Si -1.80 -2.11 0.00; Si -1.81 2.16 0.00; Si 1.81 2.16 0.00; Ti 0.00 2.75 -1.80; Ti 0.00 2.75 1.80"}}, "on the Si site": {"solution energy, eV": {"against pure Si": {"r²SCAN": 2.68, "PBEsol": 2.75, "RPBE": 2.66, "optB86b-vdW": 2.39}, "Ti-rich (where Si vacancies cost nothing)": {"r²SCAN": 1.98, "PBEsol": 1.75, "RPBE": 1.97, "optB86b-vdW": 1.55}, "Si-rich": {"r²SCAN": 2.68, "PBEsol": 2.75, "RPBE": 2.66, "optB86b-vdW": 2.39}}, "agreement": "r²SCAN, PBEsol, RPBE and optB86b-vdW put its value against pure Si from 2.39 to 2.75 eV, a spread of 13% of r²SCAN's value.", "in r²SCAN": {"guest's nearest atoms' distances, Å": {"Si": [2.72, 2.72, 2.76, 2.76, 2.79, 2.79, 3.49, 3.49], "Ti": [2.72, 2.72, 2.72, 2.72, 3.24, 3.24]}, "guest's Bader charge, e": 1.03, "guest's Bader volume, Å³": 11.0, "guest's moment, μB": 0.0, "relaxation volume, Å³": 16.0, "those distances in the perfect crystal, Å": {"Si": [2.38, 2.38], "Ti": [2.58, 2.58, 2.58, 2.58, 2.81, 2.81]}, "guest's distance from the site, Å": 0.52, "largest move of a host atom, Å": 0.22, "strain energy of the fixed cell, eV": 0.07, "atoms around the guest (x y z from it, Å)": "Si 0.00 2.05 -1.79; Si 0.00 2.05 1.78; Ti 1.88 -0.08 1.96; Ti -1.88 -0.08 1.96; Ti 1.88 -0.07 -1.97; Ti -1.88 -0.07 -1.97; Si 1.83 -2.07 0.00; Si -1.83 -2.07 0.00; Si 0.00 -2.08 1.86; Si 0.00 -2.08 -1.86; Ti -1.77 2.71 0.00; Ti 1.77 2.71 0.00; Si 3.45 0.53 0.00; Si -3.45 0.53 0.00", "each Wyckoff site's energy over the lowest, with the quicker settings, eV": [["4c", 0.0], ["4c", 0.16]]}}}, "compared": {"Ti-rich (where Si vacancies cost nothing)": {"lowest of these sites": {"r²SCAN": "Si site", "PBEsol": "Si site", "RPBE": "Si site", "optB86b-vdW": "Si site"}, "each route's highest saddle over the guest on its lowest site, or in a pair with a vacancy where that lies lower, eV": {"by Si vacancies": {"r²SCAN": 1.89, "PBEsol": 1.84, "RPBE": 1.74, "optB86b-vdW": 1.76}}, "such a pair's depth under the lowest site, with its vacancy paid for and with no clusters, eV": {"on Si sites": {"r²SCAN": 1.4, "PBEsol": 1.29, "RPBE": 1.36, "optB86b-vdW": 1.39}}}, "Si-rich": {"lowest of these sites": {"r²SCAN": "Ti site", "PBEsol": "Ti site", "RPBE": "Ti site", "optB86b-vdW": "Ti site"}, "each route's highest saddle over the guest on its lowest site, eV": {"by Si vacancies": {"r²SCAN": 2.98, "PBEsol": 3.89, "RPBE": 2.89, "optB86b-vdW": 3.17}}}}, "run_times": ["r²SCAN relaxation of the perfect supercell, in our DFT code (120 atoms): 64 s on 16 vCPUs (AMD EPYC).", "r²SCAN single points at the full cutoff, on the fine mesh with a search for lower electronic states, and on the coarse mesh, in our DFT code, 3 runs (120 atoms): 26 to 28 s each on one H100.", "single points in PBEsol, RPBE, optB86b-vdW, in our DFT code, 3 runs (120 atoms): 10 to 12 s each on one H100.", "relaxations of a reference crystal or molecule in each functional, in our DFT code, 8 runs (2 to 8 atoms): 5 to 69 s each on 8 vCPUs (AMD EPYC, Intel Xeon 6975P-C).", "a search for single sites' forms with the learned potential PET-OMat-S 1.0, which only proposes structures, 2 runs (120 atoms): 45 to 97 s each on 4 vCPUs (AMD EPYC).", "r²SCAN relaxations of one site, in our DFT code, 2 runs (120 atoms): 52 to 143 s each on 8 vCPUs (AMD EPYC 9755)."]}